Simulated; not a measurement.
{"material": "amorphous As₁₆Ge₉Se₄₆Te₂₉", "family": "selector and phase-change alloys", "design": {"base": "Se", "second": "Ge", "second_percent": 9, "third": "As", "third_percent": 16, "fourth": "Te", "fourth_percent": 29}, "nominal_atomic_percent": {"As": 16.0, "Ge": 9.0, "Se": 46.0, "Te": 29.0}, "method": "A learned potential (a NEP) cooled 6 melts of about 100 atoms (starting temperature 1200 K) at 0.7 K/ps, under 0.3 GPa, and another, PET-MAD, annealed them. r²SCAN+rVV10 then relaxed each glass's atoms and volume at 0 K. The melts were cooled under a load, which was chosen to bring six trial glasses near their measured densities. So fast a quench leaves more disorder than a real glass has, and the composition may really crystallise or unmix. The cells were relaxed in r²SCAN+rVV10 at one k-point, without spin, first by VASP and then more tightly by our DFT code, which moved a cell's atoms by up to 0.14 Å. The density, the neighbours, the spectrum and HSE06's levels are our DFT code's, of the cells as it left them. The moduli, the formation energy and any dielectric constant are VASP's, of the cells as VASP had left them. A cell counts as relaxed if no force is over 0.15 eV/Å. A learned potential proposes how the ions follow a strain or a field, and directions in which it slides are pinned. That can leave one cell's modulus a fifth too high. The moduli are Voigt's averages, an upper bound. Neighbours are counted within 0.4 Å of the sum of their covalent radii but not across four-membered rings, and their means are over the atoms. The mean bond length averages each kind of bond's median. The formation energy is from the elements' crystals and molecules, whose runs had their own cutoff and k-meshes, with no correction. The electrons' responses are plain r²SCAN's. The spectrum is our DFT code's, of independent electrons on a 2×2×2 mesh, with the empty bands raised by HSE06's shift. Tauc's line is fitted where α is 100,000 to 400,000 per cm. The index is at 1550 nm, from that spectrum alone. The index leaves out the defects' absorption, below the Tauc gap or under 0.25 eV in r²SCAN. From that cut up to the foot of the range of Tauc's fit, or to 0.2 eV above the cut if that is higher, ε₂ is capped by a curve of Tauc's form, (1 − cut/E)², which is scaled to meet the spectrum there, so that ε₂ falls to zero with no step. That shape is a choice. The index's standard error holds the cut and the cap still. A nearly gapless cell's index can be a fifth from the others'. The gap between a cell's HSE06 levels is left out where its gap at Γ in r²SCAN+rVV10 is under 0.25 eV, as such a cell may have a lower state with spin. In plain r²SCAN the mean gap of the cells whose HSE06 gaps are given is 0.52 eV at Γ, but 0.37 eV on the spectrum's mesh, so a gap at Γ can overstate a cell's band gap.", "check_against_measurements": {"summary": "Against measurements on chalcogenide films and glasses, this method's mean error, and its root-mean-square error in a change, were: density 3% low and 4% (32 cases, and 1 with no value); Young's modulus 14% low and 20% (32 cases); index 7% high and 11% (18 cases); dielectric constant κ 4% high and 24% (8 cases, and 2 with no value); Tauc gap 22% low and 29% (27 cases). Over amorphous materials of all sorts, they were 1% high and 2% for 50 bond lengths, and 1% high and 13% for 53 coordination numbers. Between like materials the Tauc gap did no better than predicting no change. There were too few cases to judge dielectric constant κ. No formation energy or thermal conductivity was compared. The check didn't have the cap on the spectrum, or our DFT code's relaxation, spectra and levels, so the errors with those are untested.", "properties": {"density": {"bar": "met", "least_change_taken_as_resolved": "10%"}, "Young's modulus": {"bar": "missed, with an error in a change of 20%, against a bar of 13% and 44% for predicting no change", "least_change_taken_as_resolved": "22%"}, "refractive index": {"bar": "missed, with an error in a change of 11%, against a bar of 3.5% and 22% for predicting no change", "least_change_taken_as_resolved": "13%"}, "mean bond length": {"bar": "missed, with an error in a change of 2.7% among films, against a bar of 2% and 22% for predicting no change", "least_change_taken_as_resolved": "4%"}, "mean coordination number": {"bar": "missed, with an error in a change of 13% (15% among films), against a bar of 10% and 69% for predicting no change", "least_change_taken_as_resolved": "17%"}}, "failed": {"Tauc gap, between like materials": "an error in a change of 29%, against a bar of 9% and 24% for predicting no change"}}, "density_g_per_cm3": {"mean": 4.798, "standard_error": 0.022, "cells": 6}, "youngs_modulus_gpa": null, "refractive_index": {"mean": 3.115, "standard_error": 0.017, "cells": 6}, "static_dielectric_constant": {"mean": 14.921, "standard_error": 1.206, "cells": 2}, "tauc_gap_ev": {"mean": 1.157, "standard_error": 0.047, "cells": 6}, "mean_coordination": {"mean": 2.377, "standard_error": 0.01, "cells": 6}, "mean_bond_length_angstrom": {"mean": 2.507, "standard_error": 0.001, "cells": 6}, "formation_energy_ev_per_atom": {"mean": -0.028, "standard_error": 0.002, "cells": 6}, "reuss_lower_bound_on_youngs_modulus_gpa": null, "neighbours": {"As": {"As": {"number": 0.062, "median_distance_angstrom": 2.5}, "Se": {"number": 2.312, "median_distance_angstrom": 2.427}, "Te": {"number": 0.635, "median_distance_angstrom": 2.662}}, "Ge": {"Se": {"number": 3.778, "median_distance_angstrom": 2.376}, "Te": {"number": 0.222, "median_distance_angstrom": 2.608}}, "Se": {"As": {"number": 0.804, "median_distance_angstrom": 2.427}, "Ge": {"number": 0.739, "median_distance_angstrom": 2.376}, "Se": {"number": 0.08, "median_distance_angstrom": 2.358}, "Te": {"number": 0.37, "median_distance_angstrom": 2.584}}, "Te": {"As": {"number": 0.351, "median_distance_angstrom": 2.662}, "Ge": {"number": 0.069, "median_distance_angstrom": 2.608}, "Se": {"number": 0.586, "median_distance_angstrom": 2.584}, "Te": {"number": 1.126, "median_distance_angstrom": 2.791}}}, "spectrum": {"note": "Near and below the gap it includes the defect states that so fast a quench leaves. There one cell's transition can dominate, and so coarse a mesh can exaggerate it. Points that those lowest transitions dominate are left out.", "photon_energy_ev": [0.2, 1.2, 1.7, 2.2, 2.7, 3.2, 3.7, 4.2], "epsilon_2": [0.0, 1.326, 3.296, 6.679, 9.524, 10.684, 10.253, 9.16]}, "each_cells_hse06_gap_between_levels_at_gamma_ev": [null, 1.158, 0.873, 0.464, 0.931, 0.412], "hse06_shift_of_the_spectrum_ev": 0.406, "each_cells_refractive_index": [3.138, 3.13, 3.173, 3.054, 3.081, 3.116], "notes_on_the_results": {"why_null": "Values of youngs_modulus_gpa and reuss_lower_bound_on_youngs_modulus_gpa that aren't known to be sound are left out.", "remarks": ["Cell 1 gave no response to a field. As VASP had left it, its gap in r²SCAN is under 0.25 eV, which is too narrow for a finite field.", "Cell 4 gave no response to a field. As VASP had left it, its gap in r²SCAN is under 0.25 eV, which is too narrow for a finite field.", "HSE06's highest filled and lowest empty levels at Γ may be a defect's.", "HSE06's shift is how much further apart it puts the six levels on each side of the gap, on average, than r²SCAN does.", "Tauc's line is fitted to the cells' mean r²SCAN spectrum of independent electrons, raised by HSE06's shift, where α is 100,000 to 400,000 cm⁻¹.", "The cells that have a spectrum have a mean density of 4.798 g/cm³.", "The index depends on the place and the shape of its cut. With a linear ramp from 0.2 eV below the cut to 0.2 eV above it, in place of the cap, it would be 3.162."]}, "run_times": ["melt and quench on a learned NEP in LAMMPS, and an anneal on PET-MAD-S 1.6, 6 runs (100 atoms): 951 to 1,105 s each on 4 vCPUs (AMD EPYC).", "r²SCAN+rVV10 relaxation in our DFT code, 6 runs (100 atoms): 175 to 262 s each on 8 vCPUs (Intel Xeon).", "r²SCAN optical spectrum and HSE06 levels in our DFT code, 6 runs (100 atoms): 127 to 216 s each on 16 vCPUs (AMD EPYC, Intel Xeon)."]}